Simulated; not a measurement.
{"formula": "Fe2CrGa", "space_group": "F-43m", "property": "plasma frequency and Fermi velocity", "method": {"name": "r²SCAN", "program": "The DFT code and BoltzTraP2 26.3.1", "known_error": "In our tests on 28 metals, its plasma frequencies missed the measured ones by 13% in the median and were mostly too high, most of all in the magnets Fe and FeSn, at 1.7 and 2.6 times the measured."}, "notes": ["BoltzTraP2 interpolated the bands from 145 irreducible k-points. The sums over the Fermi surface are at 300 K, without spin–orbit coupling. The plasma frequency is Drude's, unscreened. All electrons are taken to have one mean free path λ, which isn't calculated. Correlations that make electrons heavier are left out.", "These are the figures of the magnetic order that is given, and can change much with that order.", "The remaining notes are on the crystal's structure and ground state.", "r²SCAN puts the magnetic metals Cr, Fe and Co too low in energy beside many of their compounds, so one that has been made can seem unstable, most of all where that element is among its competing phases.", "r²SCAN can give a metal moments that are too large, or that the real one lacks, and can choose the wrong order."], "values": {"plasma_frequency_eV": 4.22, "rms_fermi_velocity_1e5_m_per_s": 3.27, "resistivity_times_mean_free_path_1e-16_ohm_m2": 11.4, "spin_polarisation_of_current_percent": 50}, "structure": {"cell": {"a": 5.875}, "sites": [["Fe", "4a", 0, 0, 0], ["Fe", "4c", 0.25, 0.25, 0.25], ["Cr", "4b", 0.5, 0.5, 0.5], ["Ga", "4d", 0.75, 0.75, 0.75]], "relaxed_in": "r²SCAN", "starting_structure": "a calculated one from the Open Quantum Materials Database"}, "ground_state": {"method": "r²SCAN", "program": "dft", "energy_above_hull_meV_per_atom": 111, "magnetic_order": "ferrimagnetic"}, "notes_on_the_results": {"notes": ["The mean plasma frequency is 3.66 eV for the majority spin and 2.11 eV for the minority spin, which add in squares. In these sums the two spins have 0.22 and 0.59 states per eV and atom, with root-mean-square velocities of 5.45 and 1.92 × 10⁵ m/s. With one relaxation time, the current's spin polarisation is 50%, in favour of the majority spin."]}, "run_times": {"this_property": ["r²SCAN single point with band energies, 3 runs (4 atoms, 16×16×16 k-mesh, spin-polarised): from 28 s (bands at 56 k-points) to 69 s (bands at 320 k-points) on 4 vCPUs (Intel Xeon), summing to 2.1 min.", "BoltzTraP2, band interpolation and Boltzmann transport, 2 runs (4 atoms, 8 bands): 9 s (56 irreducible k-points) and 12 s (145 irreducible k-points) on 4 vCPUs (AMD EPYC).", "Together these used 9.9 vCPU-minutes."]}}